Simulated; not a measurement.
{"formula": "AgMnF4", "space_group": "I4_1md", "property": "orbital make-up of the electronic states", "method": {"name": "r²SCAN+U (U = 1.7 eV on Mn), with Löwdin's projections of the states", "program": "our DFT code", "known_error": "In our tests on eleven compounds of Cr to Ni, VASP's U, which acts on other orbitals than our DFT code's, gave the d states 1 to 9 points more of the valence edge, in one made the lowest empty state another band's, and moved the d states' centre up by up to 0.4 eV and the anion's p down by up to 0.6 in the five where those were compared, while another choice of orbitals often changes a share by 10 to 60% of itself."}, "notes": ["Our DFT code projects the states on free atoms' orbitals, made orthogonal by Löwdin's method, and our own script averages over energy, so counts and shares are approximate.", "A shell's centre is the mean energy of the middle 80% of its filled states, over all its element's atoms, and its marks are the means around their 10% and 90% points. Its count includes its share of the bonds, so a formally empty shell has one too.", "What a shell has below the lowest energy that is counted, as in the 2s bands of N, O and F, is left out, so its count can be short.", "Energies are from the valence-band top, and states are counted down to −12 eV. A shell may have gaps between its marks, so its centre is a mean and needn't be a level. Weight in a distant band can pull a mark far out, and the centre too.", "The U lowers the filled states of the shell that it acts on and raises the empty ones, so these figures depend on its size.", "The shares of the highest filled and the lowest empty state are means over any states that are degenerate with them. Those within 0.3 eV can differ, since a flatter band nearby can outweigh that state.", "The rest of the states lies in shells that aren't named, such as most elements' outer s, or in no orbital, as between the atoms. Most metals' empty p shells aren't projected on, so their neighbours' counts and shares take in part of that weight.", "The remaining notes are on the crystal's structure and ground state.", "In our tests on five chlorides and bromides, the gap in r²SCAN with a U was up to 1.5 eV too narrow. We have tested no fluoride, whose gap may be several eV too narrow.", "r²SCAN+U can choose the wrong magnetic order, or give one to a crystal that really has none."], "caution": "The crystal's structure or ground state is in some doubt; see the notes after the results.", "structure": {"cell": {"a": 7.031, "c": 6.934}, "sites": [["Ag", "4a", 0, 0, 0], ["Mn", "4a", 0, 0, 0.5019], ["F", "8b", 0, 0.317, 0.5524], ["F", "8b", 0, 0.3175, 0.9414]], "relaxed_in": "r²SCAN+U (U = 1.7 eV on Mn)", "starting_structure": "a calculated one from the Open Quantum Materials Database"}, "values": {"filled_shells": {"Ag 4d": {"electrons_per_atom": 9.9, "centre_eV": -1.13, "lower_mark_eV": -2.9, "upper_mark_eV": -0.5}, "Mn 3d": {"electrons_per_atom": 4.8, "centre_eV": -4.36, "lower_mark_eV": -6.7, "upper_mark_eV": -2.0}, "F 2p": {"electrons_per_atom": 5.7, "centre_eV": -4.66, "lower_mark_eV": -6.4, "upper_mark_eV": -2.8}}, "shares_within_0.3_eV_of_the_valence_band_top_percent": {"Ag 4d": 72, "F 2p": 21, "Mn 3d": 6, "the rest": 2}, "shares_within_0.3_eV_of_the_conduction_band_bottom_percent": {"Mn 3d": 57, "F 2p": 33, "Ag 4d": 5, "the rest": 5}, "shares_of_the_highest_filled_state_percent": {"Ag 4d": 68, "F 2p": 25, "Mn 3d": 6, "the rest": 1}, "shares_of_the_lowest_empty_state_percent": {"Mn 3d": 64, "F 2p": 32, "the rest": 4}, "other_spins_edge_below_the_valence_band_top_eV": 0.35, "other_spins_edge_above_the_conduction_band_bottom_eV": 1.8, "top_and_bottom_have_opposite_spins": false}, "ground_state": {"method": "r²SCAN+U", "program": "our DFT code", "energy_above_hull_meV_per_atom": 40, "magnetic_order": "ferromagnetic"}, "notes_on_the_results": {"notes": ["The remaining notes are on the crystal's structure and ground state.", "The crystal lies 40 meV per atom above another structure of this formula, one from our own calculations in space group P2_1/c.", "The electrons with a U may settle in several states, and this is the lowest that a search found in this cell."]}, "run_times": {"this_property": ["Our DFT code, r²SCAN+U single point with density of states (12 atoms, 5×5×5 k-mesh, 11×11×11 k-mesh for the density of states, spin-polarised): 31 s on 16 vCPUs (AMD EPYC)."]}}